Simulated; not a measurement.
{"property": "adsorption energy", "adsorbate": "SiH2(NHtBu)2", "adsorbate_name": "bis(tert-butylamino)silane", "adsorbate_formula": "C8H22N2Si", "surface": "a free monolayer of h-BN", "series": ["Adsorption of the disubstituted silanes, SiH2X2, on a free monolayer of h-BN, changing the group X", "Adsorption of SiH2(NHtBu)2 on layered materials, changing the material"], "definition": "The energy of the slab with one adsorbate, less those of the relaxed clean slab and the free adsorbate, so that a negative one means binding. It has no zero-point, thermal or spin–orbit term.", "method": "Plane-wave PAW DFT, with a dipole correction and Gaussian smearing of 0.01 eV, extrapolated to none. r²SCAN+rVV10 relaxed the slabs at a cutoff of 570 eV with the Γ point. rev-vdW-DF2, RPBE-D3, HSE06-D3 and ωB97M-V are self-consistent single points on those structures, at 510 eV (570 for ωB97M-V). D3 is the dftd3 library's, with zero damping for RPBE and Becke–Johnson damping for HSE06. The free adsorbate is in a box, at Γ, relaxed from a conformer that the learned potential OrbMol chose. The DFT code's cutoffs are the middle of a smooth edge, and its single points have its search for lower electronic states. The slab's runs have no spin, and that with the adsorbate was tested for a magnetic state.", "slab": "The sheet has the bulk crystal's lattice, and one atom is held so that it can't drift. Its cell has 25 B and 25 N, and one adsorbate on one side, which is 0.74 per nm².", "search": "The learned potential PET-MAD with D3 and another learned potential proposed poses from 240 starts and 48 further moves. DFT took a few steps in 10 trials, and went on to relax 4. The search was for the whole molecule, and didn't look for its reactions, whose products may lie much lower. Starts were put in contact, so a barrier may lie between the gas and a structure here.", "known_errors": "Against 9 measured energies of hydrocarbons, N₂ and CO on graphite or graphene, r²SCAN+rVV10 passed our check. It missed them by 0.01 eV on average (3% of their mean), and changes between like cases by 0.02 eV (7%). The other methods' errors in the energies were 6% in rev-vdW-DF2 and 6% in RPBE-D3. None of those adsorbates had Si, so this case counts as unchecked. In 76 adsorptions of molecules on silicon and, less often, its oxide and nitride, mostly weak ones, the mean differences from our values corrected to CCSD(T) were 8% (0.05 eV) for r²SCAN+rVV10, 10% for rev-vdW-DF2, 12% for ωB97M-V, 15% for RPBE-D3 and 17% for HSE06-D3. In 70 random cases, two searches that were at least as thorough as this one differed by over 0.05 eV in five (by up to 1.2 eV, or about 50%), and in a sixth only one of them found a minimum with the molecule whole. So a lower structure is missed in a few per cent or more. In 25 cases, 1.3 to 2 times the area moved the energy by 0.02 eV on average (1%), and 0.19 at most. In 27 cases on nine crystalline faces, a slab half as thick again moved it by 0.01 eV on average (1%) and 0.08 at most, but on rutile TiO₂(110) the thickness moved it by up to 0.3 eV (12%).", "adsorption_energy_eV": {"r²SCAN+rVV10": -0.62, "rev-vdW-DF2": -0.61, "RPBE-D3": -0.62, "HSE06-D3": -0.69, "ωB97M-V": -0.75}, "agreement": "The 5 functionals agree on the sign. They span 0.14 eV, or 23% of r²SCAN+rVV10's value.", "log10_of_the_desorption_rate_per_s": {"about": "Only an estimate, which takes the binding energy for the barrier. Its prefactor of 1e16 per second is assumed, and could be off by two or three powers of ten. Each 0.1 eV of error in the energy is about another, and r²SCAN+rVV10 mostly binds too strongly, so the true rate is probably higher, and may lie outside the range. A reaction may come first.", "150 °C": {"r²SCAN+rVV10": 9, "range_over_the_functionals": [7, 9]}, "300 °C": {"r²SCAN+rVV10": 11, "range_over_the_functionals": [9, 11]}}, "in_r²SCAN+rVV10": {"geometry": {"about": "A bond here is a distance within 0.4 Å of the sum of two covalent radii, or 0.3 Å with H.", "binding": "No atom of it is within bonding distance of the surface, and it has no ordinary hydrogen bond.", "pair_that_comes_nearest_to_a_bond_ang": {"adsorbate H to surface B": 2.67}, "height_of_its_lowest_C_over_the_outermost_B_and_N_ang": 3.3, "its_most_changed_bonds_free_and_adsorbed_ang": {"Si–N": [[1.72, 1.709], [1.712, 1.721]]}, "largest_move_in_the_slab_but_for_H_ang": {"N": 0.07}, "shortest_distance_to_its_periodic_images_ang": 4.13}, "parts_of_the_energy_eV": {"straining_the_slab": 0.01, "straining_the_adsorbate": 0.04, "between_its_periodic_images_without_the_slab": -0.01, "joining_the_two_in_those_shapes": -0.66}, "rVV10's_term_within_the_whole_eV": -0.45, "bader_charges_e": {"net_on_the_adsorbate's_atoms": -0.01}, "dipole_of_the_free_adsorbate_debye": 1.26, "shift_of_the_vacuum_level_on_adsorption_eV": -0.01, "structure": {"about": "In Å, from the slab's nearest atom, with z along the outward normal.", "cell_ang": [[12.503, 0.0, 0.0], [-6.251, 10.828, 0.0], [0.0, 0.0, 24.0]], "adsorbate": ["Si 0.09 -2.26 4.00", "H -0.33 -2.92 2.73", "H -1.03 -2.26 4.98", "C 2.05 -5.13 3.59", "C 2.47 -3.84 4.31", "C 3.19 -2.92 3.32", "C 3.41 -4.18 5.46", "N 1.30 -3.14 4.85", "H 2.91 -5.65 3.17", "H 1.55 -5.81 4.28", "H 1.36 -4.91 2.78", "H 3.52 -2.01 3.82", "H 4.06 -3.43 2.89", "H 2.53 -2.64 2.50", "H 4.30 -4.71 5.10", "H 2.91 -4.83 6.19", "H 3.72 -3.27 5.98", "H 0.97 -3.58 5.70", "C -0.24 1.60 3.79", "C 0.81 0.55 4.15", "C 0.79 0.30 5.66", "C 2.20 1.06 3.74", "N 0.52 -0.70 3.45", "H -0.24 1.78 2.71", "H -1.24 1.26 4.08", "H -0.04 2.55 4.28", "H -0.20 -0.03 5.99", "H 1.52 -0.46 5.94", "H 1.03 1.23 6.19", "H 2.24 1.21 2.65", "H 2.97 0.33 4.00", "H 2.43 2.01 4.22", "H 0.44 -0.56 2.45"], "nearest_atoms_of_the_slab": ["N 0.00 0.00 0.00", "B 0.00 -1.45 -0.03", "B 2.50 -1.44 -0.03", "N 3.75 -2.16 -0.03", "B 1.25 0.72 -0.01", "N 1.25 -2.16 -0.03", "N -1.25 2.17 0.03", "B 0.00 2.89 0.03", "B 3.75 -3.61 -0.01", "N 2.50 0.00 -0.02", "B -1.25 -3.61 0.00", "N 1.25 2.17 0.02", "B 1.25 -3.61 -0.02", "N -1.25 -2.16 -0.02", "N 2.50 -4.33 -0.01", "B -1.25 0.72 0.02", "B 3.75 0.72 0.01", "N 0.00 -4.33 0.00", "B 2.50 -5.77 0.02", "B 2.50 2.89 0.03", "N 5.00 -4.33 0.02", "N 3.75 2.17 0.03", "N 1.25 -6.50 0.03", "B 0.00 -5.77 0.02", "N 3.75 -6.50 0.03", "B 6.25 -3.61 0.03", "B 5.00 -1.44 0.00", "B -2.50 2.89 0.04"]}}, "orbital_levels_from_the_vacuum_eV": {"about": "A thin slab's edges differ from a thick crystal's, and may be those of either face. An empty level within 1.2 eV of the vacuum is left out.", "r²SCAN+rVV10": {"clean_slab_over_the_whole_zone": {"highest_filled": -6.03}, "free_adsorbate": {"highest_filled": -5.37}, "clean_slab_on_the_mesh": {"highest_filled": -6.44}, "with_the_adsorbate_on_the_mesh": {"highest_filled": -5.43, "shares_of_those_on_the_adsorbate": [0.99]}}, "HSE06": {"clean_slab_over_the_whole_zone": {"highest_filled": -6.57}, "free_adsorbate": {"highest_filled": -6.06}, "clean_slab_on_the_mesh": {"highest_filled": -7.0}, "with_the_adsorbate_on_the_mesh": {"highest_filled": -6.1, "shares_of_those_on_the_adsorbate": [0.99]}}}, "runs_below": "They are those on the slab with its adsorbate, and any that ran out of memory. The references' had like inputs, and are left out with their warnings. The first steps were stopped after six on purpose, which the DFT code can call a failure.", "run_times": ["relaxations with a learned potential, and not DFT (83 atoms): 45 s on one shared H100.", "search for poses with the learned potential PET-MAD-S 1.6.0 and D3 (83 atoms): 1,240 s on 16 vCPUs (AMD EPYC).", "r²SCAN+rVV10 first steps from several poses in the DFT code, 3 runs (83 atoms): 121 to 268 s each on 8 vCPUs (AMD EPYC).", "r²SCAN+rVV10 relaxation (83 atoms): 129 s on 8 vCPUs (AMD EPYC).", "r²SCAN+rVV10 single point, 2 runs (83 atoms): 54 to 305 s each on 8 vCPUs (AMD EPYC, Intel Xeon).", "rev-vdW-DF2 and RPBE single points (83 atoms): 24 s on 8 vCPUs (AMD EPYC).", "HSE06 single point (83 atoms): 773 s on 8 vCPUs (Intel Xeon).", "ωB97M-V single point (83 atoms): 312 s on 8 vCPUs (AMD EPYC)."]}